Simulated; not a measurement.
{"formula": "MgSO4·11H2O", "space_group": "P-1", "property": "spin–orbit splittings at the band edges", "method": {"name": "r²SCAN with spin–orbit coupling", "program": "dft", "known_error": "In our tests on 11 semiconductors with no atom heavier than tellurium, r²SCAN's split-off energies were typically 5% under the measured ones (in Carrier and Wei, arXiv:cond-mat/0403409), while its gaps are usually too narrow, and its spin splittings have had only one test against measurement (Sakano et al., arXiv:1205.3005)."}, "notes": ["The bands, and so the gap, were made self-consistent with spin–orbit coupling, with no atom moved.", "The crystal has an inversion, which with time reversal keeps every level twofold, so no band's spins are split.", "Coordinates of k are in the reciprocal axes of the conventional cell.", "The remaining notes are on the crystal's structure and ground state.", "In a crystal of molecules, the gap in r²SCAN+rVV10 was typically 35 to 45% narrower than by G₀W₀ in our tests."], "values": {"r²SCAN_gap_without_the_coupling_eV": 5.86, "r²SCAN_gap_with_the_coupling_eV": 5.86, "valence_top_at": "near k = (0.5, 0.42, 0)", "conduction_bottom_at": "Γ", "valence_spin_splitting_meV": 0, "valence_spin_splitting_coefficient_α_eV_Å": 0, "conduction_spin_splitting_meV": 0, "conduction_spin_splitting_coefficient_α_eV_Å": 0}, "structure": {"cell": {"a": 6.698, "b": 6.621, "c": 17.23, "alpha": 88.94, "beta": 89.66, "gamma": 62.07}, "sites": [["Mg", "1a", 0, 0, 0], ["Mg", "1b", 0, 0, 0.5], ["H", "2i", 0.0311, 0.5898, 0.2162], ["H", "2i", 0.0401, 0.0389, 0.6566], ["H", "2i", 0.0666, 0.7432, 0.7404], ["H", "2i", 0.0811, 0.91, 0.8426], ["H", "2i", 0.1224, 0.5833, 0.5708], ["H", "2i", 0.1299, 0.1909, 0.6124], ["H", "2i", 0.141, 0.2801, 0.4251], ["H", "2i", 0.1641, 0.0326, 0.2606], ["H", "2i", 0.2057, 0.6664, 0.1021], ["H", "2i", 0.2204, 0.2563, 0.974], ["H", "2i", 0.2381, 0.5659, 0.9209], ["H", "2i", 0.2639, 0.5874, 0.2318], ["H", "2i", 0.286, 0.1455, 0.0576], ["H", "2i", 0.283, 0.4001, 0.8541], ["H", "2i", 0.3044, 0.8735, 0.8841], ["H", "2i", 0.3401, 0.2992, 0.1582], ["H", "2i", 0.4065, 0.6855, 0.0633], ["H", "2i", 0.4015, 0.3806, 0.357], ["H", "2i", 0.4383, 0.8101, 0.5398], ["H", "2i", 0.4298, 0.1362, 0.3427], ["H", "2i", 0.4479, 0.7722, 0.4504], ["H", "2i", 0.4645, 0.0419, 0.1808], ["S", "2i", 0.4044, 0.3149, 0.7001], ["O", "2i", 0.001, 0.0909, 0.254], ["O", "2i", 0.0071, 0.2772, 0.4472], ["O", "2i", 0.0337, 0.1181, 0.6075], ["O", "2i", 0.1551, 0.8813, 0.8938], ["O", "2i", 0.1727, 0.5646, 0.1917], ["O", "2i", 0.1865, 0.1674, 0.0132], ["O", "2i", 0.208, 0.4339, 0.7528], ["O", "2i", 0.2513, 0.7134, 0.0536], ["O", "2i", 0.3089, 0.4029, 0.9098], ["O", "2i", 0.3235, 0.3158, 0.6204], ["O", "2i", 0.3446, 0.826, 0.4941], ["O", "2i", 0.3862, 0.2546, 0.3818], ["O", "2i", 0.441, 0.147, 0.1369], ["O", "2i", 0.4535, 0.5705, 0.2987], ["O", "2i", 0.4616, 0.9264, 0.272]], "relaxed_in": "r²SCAN+rVV10", "starting_structure": "a calculated one from the Materials Project"}, "ground_state": {"method": "r²SCAN+rVV10", "program": "dft", "energy_above_hull_meV_per_atom": 2, "magnetic_order": "none"}, "notes_on_the_results": {"notes": ["Without the coupling, neither edge is a threefold level that lies clear of the other bands, so no split-off energy is given."]}, "run_times": {"this_property": ["r²SCAN single point, 2 runs (78 atoms): 13 s (24 k-points) and 40 s (72 k-points) on 16 vCPUs (Intel Xeon).", "r²SCAN single point with band energies, 2 runs (78 atoms, 24 k-points): 40 s (bands at 29 k-points) and 72 s (bands at 66 k-points) on 16 vCPUs (Intel Xeon).", "r²SCAN+SOC single point with band energies (78 atoms, 24 k-points, with a search for the band edges over many further k-points): 62 s on 16 vCPUs (Intel Xeon).", "Together these used 61 vCPU-minutes."]}}